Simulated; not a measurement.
{"material": "amorphous Mg₀.₆Zr₀.₄O₁.₄ on monolayer MoS₂", "family": "amorphous insulators on monolayer channels", "design": {"channel": "MoS2", "host": "Mg", "guest": "Zr", "share": 0.4, "nitrogen": 0}, "what": "one cell of amorphous Mg₀.₆Zr₀.₄O₁.₄", "formula": "Mg28Zr19O66", "method": "Quenched from the melt with the learned potential PET-MAD, which also gave the vibrations, and relaxed with its cell in r²SCAN (our DFT code). The gap with vibrations is from one snapshot, so its difference from the gap at rest is noisy. A gap is at Γ. It passes over one filled level for every 20 anions, and up to as many empty ones that are spread over fewer than ten atoms. The optical permittivity is from r²SCAN in VASP.", "check_against_measurements": {"summary": "This method failed its check, against 20 barriers for holes by photoemission on MoS₂ and WS₂ of one or more layers. A change of insulator was 1.31 eV off (root mean square), where 0.5 was allowed and predicting no change gives 1.28. The values were 1.0 eV off, and the worst, one each of TiO₂ and ZnO, 2.5 eV. Three changes of channel on silica were 0.95 eV off, against 0.57. Six conduction edges by internal photoemission were from 0.4 eV too low to 1.4 eV too high. These figures are from before hydrogen was tethered to the anions in the melt. The channel's gap, which the barrier for electrons subtracts, is unchecked, as are the density, the permittivity and the bonds.", "properties": {}}, "caveats": ["By our own rule, a cell is partly crystallised if its cations' strongest Bragg peak is over half a perfect crystal's. Glassy ones have 0.15 to 0.4 of it, and some lie between.", "The hybrid's gaps of these glasses can miss those of real films by about 2 eV either way. Silica's is 9.9 eV against a measured 8.9 (Afanas'ev and Stesmans, 2000)."], "quench_ps": 14.7, "partly_crystallised": false, "density_g_cm3": 4.16, "optical_permittivity_zz": 3.645, "gap_ev": {"r2scan": 4.229, "hse06": 5.278, "dielectric_dependent_pbe0": 6.26, "dielectric_dependent_pbe0_with_vibrations": 5.985}, "cations": {"Mg": {"anions_around": 4.857, "median_bond_angstrom": 2.04}, "Zr": {"anions_around": 6.158, "median_bond_angstrom": 2.116}}, "largest_force_left_ev_angstrom": 0.032, "structure_from_learned_potential": {"lattice_angstrom": [[11.156, 0.0, 0.0], [0.0, 11.156, 0.0], [0.0, 0.0, 11.156]], "sites_fractional": [["Zr", 0.8649, 0.4092, 0.0055], ["Mg", 0.2057, 0.8348, 0.4013], ["Mg", 0.2137, 0.1879, 0.7084], ["Mg", 0.1154, 0.6902, 0.5986], ["Mg", 0.6215, 0.9373, 0.2735], ["O", 0.5214, 0.2224, 0.1698], ["O", 0.8719, 0.7738, 0.2167], ["O", 0.3592, 0.8405, 0.4943], ["Mg", 0.8001, 0.5902, 0.5306], ["Zr", 0.6496, 0.0688, 0.7944], ["O", 0.0186, 0.8829, 0.009], ["O", 0.6538, 0.6162, 0.4241], ["Mg", 0.5725, 0.5562, 0.0068], ["O", 0.2248, 0.2558, 0.267], ["O", 0.5809, 0.6583, 0.8532], ["O", 0.711, 0.3812, 0.3155], ["O", 0.8438, 0.7587, 0.8611], ["O", 0.7426, 0.9432, 0.6686], ["O", 0.4666, 0.4118, 0.0238], ["Mg", 0.1456, 0.234, 0.9748], ["O", 0.6913, 0.4304, 0.9674], ["Zr", 0.5286, 0.5534, 0.7138], ["Mg", 0.6902, 0.1079, 0.065], ["Mg", 0.6449, 0.3666, 0.1492], ["O", 0.0661, 0.1458, 0.1172], ["O", 0.4258, 0.3453, 0.3528], ["Zr", 0.2658, 0.2516, 0.4574], ["O", 0.1202, 0.2004, 0.5546], ["O", 0.3501, 0.5942, 0.7117], ["Mg", 0.884, 0.4257, 0.3544], ["O", 0.5405, 0.0709, 0.6508], ["Zr", 0.7059, 0.7765, 0.7464], ["Mg", 0.8106, 0.186, 0.2628], ["O", 0.6716, 0.0965, 0.3225], ["O", 0.3112, 0.2388, 0.0226], ["O", 0.8701, 0.4057, 0.5336], ["O", 0.8659, 0.7335, 0.6191], ["Zr", 0.201, 0.8432, 0.1261], ["O", 0.3031, 0.5061, 0.1837], ["Zr", 0.9533, 0.046, 0.0214], ["O", 0.8387, 0.1737, 0.6203], ["Mg", 0.3891, 0.0013, 0.5696], ["O", 0.5873, 0.4386, 0.5843], ["Mg", 0.9219, 0.6244, 0.7605], ["Mg", 0.0709, 0.4506, 0.8471], ["O", 0.5971, 0.9191, 0.4508], ["O", 0.8387, 0.03, 0.1602], ["O", 0.6083, 0.8955, 0.8596], ["O", 0.5758, 0.7173, 0.6228], ["Mg", 0.0638, 0.3074, 0.212], ["Mg", 0.3355, 0.3864, 0.9041], ["O", 0.5602, 0.1394, 0.9374], ["O", 0.0763, 0.6869, 0.1156], ["O", 0.3645, 0.1035, 0.42], ["O", 0.7072, 0.7125, 0.0607], ["O", 0.5744, 0.9714, 0.1056], ["Mg", 0.1419, 0.525, 0.0957], ["Zr", 0.1503, 0.9342, 0.8074], ["O", 0.7579, 0.5473, 0.7103], ["O", 0.3044, 0.994, 0.1296], ["O", 0.4233, 0.5943, 0.3914], ["O", 0.1087, 0.9291, 0.2685], ["O", 0.9509, 0.5626, 0.9249], ["O", 0.13, 0.67, 0.4198], ["O", 0.9865, 0.9717, 0.733], ["Zr", 0.6908, 0.0708, 0.5088], ["Zr", 0.5703, 0.8147, 0.0182], ["O", 0.285, 0.7469, 0.2489], ["Mg", 0.9593, 0.242, 0.5064], ["Mg", 0.5148, 0.1814, 0.3466], ["Mg", 0.5727, 0.3156, 0.9045], ["O", 0.0857, 0.8589, 0.5341], ["O", 0.3442, 0.2701, 0.6186], ["O", 0.1949, 0.3322, 0.8085], ["O", 0.0547, 0.375, 0.038], ["O", 0.0727, 0.5444, 0.6945], ["O", 0.2561, 0.8468, 0.9431], ["Mg", 0.9297, 0.1399, 0.7727], ["Zr", 0.2948, 0.6832, 0.8649], ["Mg", 0.5157, 0.2705, 0.6423], ["Zr", 0.7869, 0.3645, 0.6858], ["O", 0.5814, 0.533, 0.1944], ["O", 0.4326, 0.6968, 0.0283], ["O", 0.0786, 0.1092, 0.8762], ["Zr", 0.7291, 0.6441, 0.251], ["O", 0.867, 0.5971, 0.37], ["O", 0.8116, 0.0841, 0.9042], ["O", 0.9467, 0.2625, 0.3341], ["O", 0.8604, 0.9901, 0.4369], ["O", 0.7894, 0.2632, 0.1022], ["O", 0.2258, 0.435, 0.4907], ["Mg", 0.4327, 0.0953, 0.0592], ["Mg", 0.2322, 0.4472, 0.6642], ["Mg", 0.9273, 0.9302, 0.2811], ["Zr", 0.3741, 0.3368, 0.1654], ["O", 0.47, 0.3997, 0.7901], ["O", 0.6048, 0.2297, 0.4929], ["O", 0.2685, 0.0192, 0.7119], ["O", 0.8497, 0.5414, 0.1343], ["O", 0.6578, 0.2562, 0.7574], ["O", 0.5719, 0.768, 0.2594], ["Mg", 0.1951, 0.0855, 0.227], ["Mg", 0.4305, 0.6454, 0.206], ["O", 0.2248, 0.5402, 0.9339], ["O", 0.9084, 0.337, 0.821], ["Mg", 0.005, 0.65, 0.2835], ["Zr", 0.2383, 0.5457, 0.3568], ["Zr", 0.5695, 0.449, 0.4041], ["Zr", 0.9257, 0.9028, 0.5823], ["Zr", 0.511, 0.757, 0.4534], ["Zr", 0.9067, 0.7125, 0.031], ["O", 0.1672, 0.7598, 0.7563], ["O", 0.08, 0.4828, 0.2674]]}, "structure_after_r2scan": {"lattice_angstrom": [[10.867, -0.225, 0.029], [-0.225, 11.31, 0.136], [0.029, 0.136, 11.274]], "sites_fractional": [["Zr", 0.8697, 0.4152, 0.0041], ["Mg", 0.2123, 0.8332, 0.3911], ["Mg", 0.2086, 0.1853, 0.717], ["Mg", 0.1559, 0.6943, 0.5984], ["Mg", 0.6246, 0.9463, 0.2801], ["O", 0.5199, 0.233, 0.1732], ["O", 0.8758, 0.7713, 0.213], ["O", 0.3527, 0.8301, 0.5059], ["Mg", 0.796, 0.589, 0.5311], ["Zr", 0.6411, 0.0678, 0.8007], ["O", 0.0234, 0.8823, 0.9967], ["O", 0.651, 0.6265, 0.4238], ["Mg", 0.5735, 0.5649, 0.0086], ["O", 0.219, 0.2506, 0.269], ["O", 0.5424, 0.6524, 0.8457], ["O", 0.7111, 0.406, 0.3185], ["O", 0.8345, 0.7511, 0.859], ["O", 0.7435, 0.9456, 0.6783], ["O", 0.4618, 0.4206, 0.0209], ["Mg", 0.1353, 0.2418, 0.9657], ["O", 0.691, 0.4357, 0.9752], ["Zr", 0.5242, 0.5418, 0.7031], ["Mg", 0.6899, 0.116, 0.0658], ["Mg", 0.6523, 0.3735, 0.1551], ["O", 0.0538, 0.1524, 0.1099], ["O", 0.4187, 0.345, 0.3551], ["Zr", 0.2598, 0.2347, 0.4607], ["O", 0.1128, 0.1778, 0.5616], ["O", 0.345, 0.5814, 0.697], ["Mg", 0.8922, 0.4281, 0.3589], ["O", 0.5388, 0.062, 0.6559], ["Zr", 0.6937, 0.7834, 0.7523], ["Mg", 0.8241, 0.1725, 0.2572], ["O", 0.6753, 0.1028, 0.3279], ["O", 0.303, 0.2478, 0.0248], ["O", 0.8782, 0.4016, 0.5369], ["O", 0.8458, 0.7324, 0.6225], ["Zr", 0.2069, 0.8452, 0.1211], ["O", 0.2993, 0.5074, 0.1875], ["Zr", 0.9531, 0.0404, 0.0146], ["O", 0.8391, 0.1688, 0.6241], ["Mg", 0.3851, 0.9931, 0.5752], ["O", 0.5751, 0.4356, 0.5711], ["Mg", 0.9152, 0.6257, 0.7573], ["Mg", 0.0803, 0.4693, 0.8465], ["O", 0.5917, 0.9196, 0.4531], ["O", 0.8345, 0.0225, 0.1562], ["O", 0.6033, 0.894, 0.8756], ["O", 0.5736, 0.7175, 0.6225], ["Mg", 0.0612, 0.3089, 0.2092], ["Mg", 0.3332, 0.3935, 0.9018], ["O", 0.5591, 0.1448, 0.9411], ["O", 0.0825, 0.6899, 0.1176], ["O", 0.3643, 0.0964, 0.4258], ["O", 0.7064, 0.7108, 0.0574], ["O", 0.5679, 0.9851, 0.1178], ["Mg", 0.1462, 0.5334, 0.0915], ["Zr", 0.1621, 0.9234, 0.8152], ["O", 0.748, 0.5328, 0.7092], ["O", 0.2916, 0.0074, 0.1114], ["O", 0.4148, 0.5958, 0.3905], ["O", 0.1074, 0.9274, 0.2618], ["O", 0.9597, 0.5726, 0.925], ["O", 0.1472, 0.6615, 0.4148], ["O", 0.9984, 0.9459, 0.7282], ["Zr", 0.6917, 0.0698, 0.5148], ["Zr", 0.5725, 0.8251, 0.0462], ["O", 0.3047, 0.773, 0.2449], ["Mg", 0.9603, 0.2424, 0.5082], ["Mg", 0.5178, 0.1868, 0.3504], ["Mg", 0.5738, 0.3203, 0.906], ["O", 0.0841, 0.8425, 0.52], ["O", 0.3398, 0.2669, 0.6162], ["O", 0.1893, 0.3379, 0.8065], ["O", 0.0601, 0.3826, 0.0393], ["O", 0.0732, 0.5573, 0.6919], ["O", 0.2695, 0.8359, 0.9454], ["Mg", 0.9309, 0.1007, 0.7581], ["Zr", 0.3311, 0.6864, 0.8609], ["Mg", 0.515, 0.2689, 0.6405], ["Zr", 0.7969, 0.3598, 0.691], ["O", 0.5728, 0.5359, 0.1978], ["O", 0.4385, 0.7019, 0.0388], ["O", 0.077, 0.1081, 0.8685], ["Zr", 0.7331, 0.6422, 0.252], ["O", 0.871, 0.5992, 0.3735], ["O", 0.8116, 0.0803, 0.901], ["O", 0.9462, 0.2624, 0.338], ["O", 0.8603, 0.9817, 0.4358], ["O", 0.7923, 0.267, 0.1074], ["O", 0.1992, 0.4107, 0.4911], ["Mg", 0.4301, 0.1068, 0.0619], ["Mg", 0.2236, 0.443, 0.658], ["Mg", 0.9258, 0.9241, 0.2804], ["Zr", 0.3719, 0.3426, 0.1632], ["O", 0.47, 0.3916, 0.7875], ["O", 0.6074, 0.2204, 0.4994], ["O", 0.2757, 0.0238, 0.7217], ["O", 0.8513, 0.5468, 0.1311], ["O", 0.6574, 0.2546, 0.759], ["O", 0.5831, 0.7756, 0.2521], ["Mg", 0.1838, 0.088, 0.2136], ["Mg", 0.4263, 0.6482, 0.2106], ["O", 0.2379, 0.5499, 0.9294], ["O", 0.9113, 0.3574, 0.83], ["Mg", 0.0117, 0.6524, 0.2826], ["Zr", 0.2299, 0.5232, 0.3617], ["Zr", 0.5593, 0.4614, 0.3972], ["Zr", 0.9285, 0.8892, 0.5761], ["Zr", 0.5089, 0.7573, 0.4571], ["Zr", 0.907, 0.7113, 0.0284], ["O", 0.209, 0.7698, 0.7467], ["O", 0.0689, 0.4802, 0.2675]]}, "run_times": ["r²SCAN and HSE06 on the channel in our DFT code, 2 runs (3 to 12 atoms): 8 to 30 s each on 16 vCPUs (AMD EPYC, Intel Xeon).", "melt, quench and vibrations of the glass with PET-MAD, 6 runs (113 atoms): 1,947 to 2,046 s each on 4 vCPUs (AMD EPYC).", "r²SCAN relaxation of the glass in our DFT code, 6 runs (113 atoms): 136 to 338 s each on 16 vCPUs (AMD EPYC, Intel Xeon).", "levels of the glass in our DFT code, once with HSE06 and twice with dielectric-dependent PBE0, 6 runs (113 atoms): 216 to 600 s each on 16 vCPUs (AMD EPYC, Intel Xeon).", "melt and quench of the film with PET-MAD, 16 runs (137 atoms): 1,889 to 3,010 s each on 4 vCPUs (AMD EPYC).", "relaxation of the sheet on the film with PET-MAD and D3, 16 runs (173 atoms): 485 to 681 s each on 4 vCPUs (AMD EPYC).", "r²SCAN+rVV10 relaxation of the stack in our DFT code, 16 runs (173 atoms): 61 to 144 s each on 16 vCPUs (AMD EPYC, Intel Xeon)."]}